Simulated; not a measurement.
{"formula": "C14H10ClN3Pd", "space_group": "C2/c", "property": "Bader charges", "method": {"name": "r²SCAN+rVV10, with Bader's analysis of the density", "program": "our DFT code", "known_error": "In our tests on over 100 crystals, our DFT code's and VASP's mean charges of an element differed by 0.01 e in the median, and by about 0.3 e at most, in perchlorates, where our DFT code's match a calculation with all the electrons."}, "notes": ["Sites are numbered by element in the order of the structure's list, and are given only where an element's atoms differ by 0.05 e or more.", "A Bader charge is not an oxidation state: in a salt it's usually smaller, and in an alloy it also counts how the atoms share the space.", "Our own script averages the atoms' charges, and gives any maximum of the density on a bond between two like atoms of a non-metal or metalloid to those atoms.", "The remaining notes are on the crystal's structure and ground state.", "In a crystal of molecules, the gap in r²SCAN+rVV10 was typically 35 to 45% narrower than by G₀W₀ in our tests."], "values": {"mean_charges_e": {"Pd": 0.8, "C": 0.2, "N": -1.24, "H": 0.08, "Cl": -0.64}, "charges_of_unlike_sites_e": {"C1": -0.03, "C2": 0.46, "C3": 0.46, "C4": -0.03, "C5": -0.02, "C6": 0.53, "C7": 0.01}, "mean_basin_volumes_Å3": {"Pd": 17.7, "C": 10.4, "N": 11.1, "H": 6.6, "Cl": 34.1}}, "structure": {"cell": {"a": 10.613, "b": 13.351, "c": 8.635, "beta": 100.84}, "sites": [["Pd", "4e", 0, 0.0791, 0.25], ["C", "8f", 0.0501, 0.2183, 0.707], ["C", "8f", 0.0799, 0.1172, 0.682], ["C", "8f", 0.1657, 0.0552, 0.6126], ["C", "8f", 0.1626, 0.4801, 0.5244], ["C", "8f", 0.1833, 0.4179, 0.0078], ["C", "8f", 0.2196, 0.1117, 0.0697], ["C", "8f", 0.2379, 0.4113, 0.4638], ["N", "4e", 0, 0.9384, 0.25], ["N", "8f", 0.1463, 0.0462, 0.1287], ["H", "8f", 0.0954, 0.2834, 0.6675], ["H", "8f", 0.0883, 0.4547, 0.5856], ["H", "8f", 0.1268, 0.3622, 0.0556], ["H", "8f", 0.1979, 0.1898, 0.0865], ["H", "8f", 0.2224, 0.3316, 0.4724], ["Cl", "4e", 0, 0.2539, 0.25]], "relaxed_in": "r²SCAN+rVV10", "starting_structure": "a measured one from the Crystallography Open Database"}, "ground_state": {"method": "r²SCAN+rVV10", "program": "our DFT code", "energy_above_hull_meV_per_atom": 236, "magnetic_order": "none"}, "run_times": {"this_property": ["Our DFT code, r²SCAN+rVV10 single point with Bader charges (58 atoms, 75 k-points): 32 s on 16 vCPUs (Intel Xeon)."]}}